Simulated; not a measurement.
{"formula": "Nb2S9", "space_group": "P-1", "property": "point defect", "of": {"defect": "Br on S's site", "site": ["S", "2i", 0.3978, 0.0927, 0.2061]}, "method": {"name": "HSE06 supercell at one k-point, with the atoms held where r²SCAN+rVV10 left them after a search in PBEsol, and corrected for its size", "program": "VASP 6.6.1, with our DFT code for the band gap and the permittivities, and pydefect 0.10.1 for the correction"}, "notes": ["Only the nearest neighbours are listed, so longer bonds may be left out.", "The remaining notes are on the crystal's structure and ground state.", "The gap in r²SCAN+rVV10 is typically 20 to 30% too narrow, by our tests."], "caution": "Some of these results are doubtful; see the notes after them.", "structure": {"cell": {"a": 7.793, "b": 8.143, "c": 7.886, "alpha": 98.66, "beta": 91.12, "gamma": 94.31}, "sites": [["Nb", "2i", 0.0921, 0.1371, 0.1006], ["Nb", "2i", 0.4133, 0.3958, 0.3591], ["S", "2i", 0.0087, 0.5847, 0.7934], ["S", "2i", 0.0323, 0.8592, 0.1928], ["S", "2i", 0.0916, 0.3104, 0.4102], ["S", "2i", 0.1781, 0.0031, 0.8114], ["S", "2i", 0.2301, 0.4304, 0.084], ["S", "2i", 0.3503, 0.6933, 0.4632], ["S", "2i", 0.3978, 0.0927, 0.2061], ["S", "2i", 0.4258, 0.3343, 0.6635], ["S", "2i", 0.4398, 0.7371, 0.8947]], "relaxed_in": "r²SCAN+rVV10", "starting_structure": "a guess, made by putting other elements into another crystal's structure, and relaxing or resizing it with learned potentials"}, "values": {"host_band_gap_eV": 2.04, "stable_charges": [0, -1], "transition_levels": [{"charges": "0/-1", "above_valence_band_eV": 0.63, "below_conduction_band_eV": 1.41}]}, "ground_state": {"method": "r²SCAN+rVV10", "program": "our DFT code", "energy_above_hull_meV_per_atom": 26, "magnetic_order": "none"}, "notes_on_the_results": {"notes": ["Charges from +1 to −1 were calculated, in a supercell of 66 atoms whose images lie 11.2 Å apart. There, at one mean-value k-point, away from Γ, VASP relaxed twelve defect structures with PBEsol, and then, with r²SCAN+rVV10, the best at each charge that the defect held. A relaxation stops, often at its first step in the second functional, once it is predicted to gain under 4 meV more in the first or 8 meV in the second, and that gain is counted. One that runs out of steps may have up to 50 meV left. The size correction (after Kumagai and Oba) uses a static permittivity of 5.3 to 9.1 by axis. Of three sites it is on the one that is lowest at a charge of +1, by 0.25 and 0.27 eV in PBEsol. Its other charges were started only there, and on another site its levels may differ. Of the nine sites that S has, only three were calculated.", "VASP then ran HSE06 on three of the defect's structures and on the perfect cell, with the atoms held. Those are the states that were stable in r²SCAN or might become so, and the hybrid hasn't tested any other charge. The valence-band top is the perfect cell's highest level, moved by r²SCAN's step from its k-point to the true top, and the gap of 2.0 eV is HSE06's by our DFT code.", "As the Fermi level rises through the gap, the defect's charge goes from 0 to −1. (0/−1) lies 0.63 eV above the valence-band top and 1.41 eV below the conduction-band bottom. No positive state was found to be stable in the gap (though the crossing (+1/0) lies only 0.07 eV inside the valence band).", "Counting from the valence-band top, the study from r²SCAN+rVV10's energies, in the same gap, has (0/−1) at 0.69 eV.", "At a charge of 0, with one unpaired electron and 78% of the atoms' spin on two Nb, it has 2 Nb at 2.72 Å and 3 S at 3.21 to 3.29 Å, where S had 3 S at 2.06 to 3.37 Å and 2 Nb at 2.57 Å, and lies 0.7 Å off the site, and one S atom has moved 0.9 Å off its site. At a charge of −1, it has 2 Nb at 2.71 to 2.78 Å and 2 S at 3.21 Å, where S had 2 S at 2.06 to 3.29 Å and 2 Nb at 2.57 Å, and lies 0.6 Å off the site, and one S atom has moved 0.9 Å off its site.", "At a charge of +1, HSE06 leaves a force of 1.0 eV/Å, net of any in the perfect cell, on an atom of a localised state that misses being stable by 0.07 eV, so that state might gain up to some tenths of an eV by relaxing."], "on_the_method": {"known_error": "Twenty donors' levels were 0.13 eV from measured ones on average, but the eight deeper than 0.1 eV were 0.3 off and the worst 1.2."}}, "run_times": {"this_property": ["Our DFT code, r²SCAN single point (22 atoms, 3×3×3 k-mesh): 8 s on 4 vCPUs (AMD EPYC).", "Our DFT code, r²SCAN single point (22 atoms, 90 k-points): 12 s on 16 vCPUs (AMD EPYC).", "Our DFT code, r²SCAN single point with band energies, 3 runs (22 atoms, 3×3×3 k-mesh): from 7 s (bands at 15 k-points) to 18 s (bands at 107 k-points) on 16 vCPUs (AMD EPYC), summing to 35 s.", "Our DFT code, HSE06 single point with band energies (22 atoms, 36 k-points, bands at 3 k-points): 4.4 min on 32 vCPUs (AMD EPYC).", "Our DFT code, r²SCAN single point with band energies (22 atoms, 48 k-points, bands at 4 k-points): 10 s on 16 vCPUs (AMD EPYC).", "Our DFT code, r²SCAN DFPT Γ-point phonons, permittivity and Born charges with their ground state (22 atoms, 48 k-points, further k-points of its own for the field's response): 2.6 min on 16 vCPUs (AMD EPYC).", "pydefect, finite-size charge corrections, 13 runs: 2 to 4 s each on 4 vCPUs (AMD EPYC), summing to 32 s.", "Its runs, timed or not, include those on the perfect crystal, and the semilocal search for the defect's structures."]}}